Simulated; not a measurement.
{"formula": "Hf2FeIr2CuGa2", "space_group": "P-4m2", "property": "Mössbauer parameters", "of": {"nucleus": "193Ir"}, "method": {"name": "r²SCAN", "program": "dft", "known_error": "These runs use the DFT code's usual PAW data, as the ground state did."}, "notes": ["The hyperfine field rests on the calculated magnetic order, leaves out its orbital and dipolar parts, which can be as large, and isn't given as a value. It has hardly been tested at this nucleus, and may be several times off.", "Spin–orbit coupling is left out, which can move the gradients at and beside Hf and Ir. In our tests it moved some heavy elements' by next to nothing, and Bi's in Bi₂Se₃ by over half.", "The gradients are those of the magnetic state, whose order, uneven filling of the orbitals or slight distortion can give a site a gradient or an asymmetry that the structure's symmetry forbids.", "The remaining notes are on the crystal's structure and ground state.", "r²SCAN puts the magnetic metals Cr, Fe and Co too low in energy beside many of their compounds, so one that has been made can seem unstable, most of all where that element is among its competing phases.", "r²SCAN can give a metal moments that are too large, or that the real one lacks, and can choose the wrong order."], "values": {"sites": {"Ir1": {"isomer_shift_mm_per_s": 0.96, "quadrupole_splitting_mm_per_s": 0.89, "Vzz_1e21_V_per_m2": 5.75, "asymmetry": 0, "Vzz_axis": "along c", "contact_hyperfine_field_T": null}, "Ir2": {"isomer_shift_mm_per_s": 0.79, "quadrupole_splitting_mm_per_s": -1.1, "Vzz_1e21_V_per_m2": -7.13, "asymmetry": 0, "Vzz_axis": "along c", "contact_hyperfine_field_T": null}}, "mean_isomer_shift_mm_per_s": 0.87}, "structure": {"cell": {"a": 4.394, "c": 6.267}, "sites": [["Hf", "2g", 0, 0.5, 0.2481], ["Fe", "1a", 0, 0, 0], ["Ir", "1b", 0.5, 0.5, 0], ["Ir", "1d", 0, 0, 0.5], ["Cu", "1c", 0.5, 0.5, 0.5], ["Ga", "2g", 0, 0.5, 0.755]], "relaxed_in": "r²SCAN", "starting_structure": "a calculated one from the Open Quantum Materials Database"}, "ground_state": {"method": "r²SCAN", "program": "dft", "energy_above_hull_meV_per_atom": 117, "magnetic_order": "antiferromagnetic"}, "notes_on_the_results": {"notes": ["The parameters are for atoms at rest. Velocities are for the γ ray of 73 keV. The splitting has the sign of eQVzz, for the ground level's tabulated quadrupole moment Q of +751 mb (Stone, IAEA, INDC(NDS)-0833, 2021). A site's number counts its element's sites in the structure's order.", "At Ir1 the calculation gives a contact hyperfine field of zero.", "At Ir2 the calculation gives a contact hyperfine field of size 16.9 T.", "By Löwdin's projections in the DFT code, Ir1's d orbitals hold 8.03 electrons, and dxy + dx²−y² − (dxz + dyz)/2 − dz² is −0.05, with z along the axis of Vzz; Ir2's d orbitals hold 8.07 electrons, and dxy + dx²−y² − (dxz + dyz)/2 − dz² is +0.04, with z along the axis of Vzz. These counts move charge from anions to cations, so they compare only between sites with like neighbours, and to about 0.03 electron. A positive imbalance makes Vzz more positive, but uneven p orbitals, which aren't counted, often outweigh it.", "The isomer shift is against Ir metal, from the density at the nucleus by a straight line that is fitted to the measured shifts of 7 sites. So few sites make the known error itself unsure, and five of them are complex ions, which we calculated in salts of our own choice."]}, "run_times": {"this_property": ["r²SCAN single point with electric field gradients (16 atoms, 700 k-points, spin-polarised): 2.3 min on 16 vCPUs (Intel Xeon).", "r²SCAN single point with electric field gradients on a coarser k-mesh as a check (16 atoms, 360 k-points, spin-polarised): 7.9 min on 4 vCPUs (Intel Xeon).", "r²SCAN single point (16 atoms, 400 k-points, spin-polarised): 1.9 min on 16 vCPUs (AMD EPYC).", "Together these used 98 vCPU-minutes."]}}